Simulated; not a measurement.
{"formula": "HfBr2Cl6", "space_group": "C2/c", "property": "band gap", "method": {"name": "HSE06, without phonons or spin–orbit coupling, but for the values that name the coupling", "program": "dft", "known_error": "In our tests on 150 semiconductors to which it gave 1 to 4 eV, HSE06 missed the measured gap by 0.3 eV on average, and was up to about 1 eV too narrow in ionic ones."}, "notes": ["HSE06's band edges were sought on its k-mesh, at points where the ground state's bands lie at or near their edges, and where its own levels pointed to a narrower gap. So a place that symmetry doesn't fix is usually taken from those bands, and is only rough.", "The change that spin–orbit coupling makes to the gap is from HSE06 made self-consistent with it.", "Coordinates of k are in the reciprocal axes of the conventional cell."], "caution": "The crystal's structure or ground state is in some doubt; see the notes after the results.", "structure": {"cell": {"a": 14.331, "b": 11.942, "c": 6.789, "beta": 115.18}, "sites": [["Hf", "4e", 0, 0.091, 0.25], ["Br", "8f", 0.1339, 0.5005, 1.0012], ["Cl", "8f", 0.0982, 0.0709, 0.6569], ["Cl", "8f", 0.1224, 0.2165, 0.2483], ["Cl", "8f", 0.1338, 0.36, 0.7558]], "relaxed_in": "r²SCAN+rVV10", "starting_structure": "a calculated one from the Alexandria database"}, "values": {"band_gap_eV": 3.51, "gap_type": "indirect", "valence_top_at": "Γ", "conduction_bottom_at": "near k = (0.57, 0, −0.46)", "least_direct_gap_eV": 3.65, "least_direct_gap_at": "Γ", "band_gap_with_spin_orbit_eV": 3.46, "least_direct_gap_with_spin_orbit_eV": 3.59}, "ground_state": {"method": "r²SCAN+rVV10", "program": "dft", "energy_above_hull_meV_per_atom": 41, "band_gap_eV": 2.48, "band_gap_with_spin_orbit_eV": 2.44, "magnetic_order": "none"}, "notes_on_the_results": {"notes": ["The remaining notes are on the crystal's structure and ground state.", "The crystal's relaxation moved far from the starting structure."]}, "run_times": {"this_property": ["HSE06 single point with band energies (18 atoms, 24 k-points, bands at 4 k-points): 39 s on 32 vCPUs (Intel Xeon).", "HSE06 single point with band energies (18 atoms, 12 k-points, bands at 1 k-point): 23 s on 16 vCPUs (Intel Xeon).", "HSE06+SOC single point with band energies (18 atoms, 12 k-points, bands at 1 k-point): 98 s on 32 vCPUs (Intel Xeon).", "Together these used 79 vCPU-minutes."]}}